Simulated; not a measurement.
{"formula": "BaZnCl4", "space_group": "Pbcn", "property": "phonon spectrum", "method": {"name": "harmonic phonons by finite displacements in r²SCAN+rVV10", "program": "The DFT code for the forces and phonopy 4.13 for the interpolation, with our own scripts for the force constants and sums", "known_error": "In our tests of r²SCAN on insulators without moments, the highest optical frequency at Γ, without any longitudinal shift, was typically 1.3% from the measured one (91 crystals) and the entropy at 298 K 1.2% (62), with nine in ten within about 6 and 4%, but one soft polar mode was 30% too low."}, "notes": ["The force constants are from frozen waves at 8 distinct wavevectors, on a superlattice that is at least 12 Å across.", "The LO–TO splitting is from Born charges and ε∞ found by perturbation theory with r²SCAN.", "The optical frequencies at Γ are without the shift of the longitudinal modes.", "The sums over the modes are given whether or not the crystal survives to each temperature, and leave out anharmonicity and thermal expansion.", "An instability between the calculated wavevectors could be missed, as could a weak one to a uniform strain.", "The Debye temperature is that of a Debye spectrum with the same mean frequency, and can lie far from the usual one, which rests on the sound waves.", "The dispersion's lines are in the reciprocal axes of the conventional cell, and run from Γ up to the wave that doubles the primitive cell. A point with * is interpolated, which is least sure for the lowest branches, and can make a real mode imaginary. At ζ = 0 the longitudinal modes have their shift for that direction.", "Wavevectors q are in the reciprocal axes of the conventional cell.", "The remaining notes are on the crystal's structure and ground state.", "The gap of a halide in r²SCAN+rVV10 is typically 25 to 35% too narrow, by our tests."], "values": {"has_imaginary_modes": false, "highest_frequency_cm-1": 321, "optical_frequencies_at_gamma_cm-1": [26, 32, 34, 37, 38, 47, 50, 50, 55, 56, 58, 58, 66, 71, 74, 74, 76, 78, 83, 85, 88, 96, 99, 101, 101, 105, 105, 106, 106, 107, 113, 119, 120, 124, 127, 127, 134, 144, 144, 146, 147, 156, 156, 164, 165, 166, 167, 172, 177, 178, 190, 197, 213, 269, 269, 269, 270, 274, 280, 281, 286, 287, 287, 290, 292, 292, 292, 304, 304], "highest_longitudinal_frequency_at_gamma_cm-1": 319, "frequencies_at_zone_boundary_cm-1": {"q = (0, 1/2, 0)": [17, 17, 21, 21, 34, 34, 41, 41, 45, 45, 51, 51, 54, 54, 63, 63, 66, 66, 71, 71, 88, 88, 88, 88, 98, 98, 103, 103, 104, 104, 106, 106, 116, 116, 119, 119, 124, 124, 130, 130, 145, 145, 146, 146, 156, 156, 165, 165, 167, 167, 174, 174, 193, 193, 215, 215, 269, 269, 270, 270, 280, 280, 286, 286, 288, 288, 292, 292, 293, 293, 304, 304], "q = (0, 0, 1/2)": [36, 36, 37, 37, 45, 45, 46, 46, 53, 53, 56, 56, 66, 66, 68, 68, 73, 73, 77, 77, 82, 82, 86, 86, 94, 94, 97, 97, 103, 103, 110, 110, 113, 113, 114, 114, 121, 121, 124, 124, 153, 153, 153, 153, 156, 156, 159, 159, 170, 170, 176, 176, 187, 187, 188, 188, 272, 272, 274, 274, 276, 276, 277, 277, 288, 288, 289, 289, 305, 305, 307, 307], "q = (1/2, 0, 1/2)": [36, 36, 36, 36, 48, 48, 48, 48, 52, 52, 52, 52, 64, 64, 64, 64, 72, 72, 72, 72, 84, 84, 84, 84, 96, 96, 96, 96, 101, 101, 101, 101, 119, 119, 119, 119, 130, 130, 130, 130, 153, 153, 153, 153, 162, 162, 162, 162, 167, 167, 167, 167, 181, 181, 181, 181, 272, 272, 272, 272, 277, 277, 277, 277, 285, 285, 285, 285, 307, 307, 307, 307], "q = (0, 1/2, 1/2)": [37, 37, 37, 37, 45, 45, 45, 45, 55, 55, 55, 55, 66, 66, 66, 66, 75, 75, 75, 75, 85, 85, 85, 85, 96, 96, 96, 96, 104, 104, 104, 104, 116, 116, 116, 116, 122, 122, 122, 122, 153, 153, 153, 153, 158, 158, 158, 158, 174, 174, 174, 174, 187, 187, 187, 187, 272, 272, 272, 272, 277, 277, 277, 277, 288, 288, 288, 288, 306, 306, 306, 306], "q = (1/2, 0, 0)": [38, 38, 48, 48, 50, 50, 53, 53, 56, 56, 57, 57, 58, 58, 68, 68, 69, 69, 80, 80, 86, 86, 86, 86, 90, 90, 98, 98, 98, 98, 100, 100, 114, 114, 117, 117, 121, 121, 122, 122, 146, 146, 151, 151, 162, 162, 166, 166, 171, 171, 175, 175, 183, 183, 184, 184, 269, 269, 272, 272, 276, 276, 277, 277, 286, 286, 292, 292, 295, 295, 320, 320], "q = (1/2, 1/2, 1/2)": [39, 39, 39, 39, 44, 44, 44, 44, 55, 55, 55, 55, 63, 63, 63, 63, 69, 69, 69, 69, 86, 86, 86, 86, 96, 96, 96, 96, 100, 100, 100, 100, 119, 119, 119, 119, 129, 129, 129, 129, 153, 153, 153, 153, 162, 162, 162, 162, 167, 167, 167, 167, 181, 181, 181, 181, 272, 272, 272, 272, 277, 277, 277, 277, 285, 285, 285, 285, 307, 307, 307, 307], "q = (1/2, 1/2, 0)": [42, 42, 43, 43, 51, 51, 51, 51, 53, 53, 58, 58, 61, 61, 66, 66, 76, 76, 77, 77, 82, 82, 88, 88, 92, 92, 95, 95, 98, 98, 103, 103, 114, 114, 117, 117, 117, 117, 124, 124, 148, 148, 149, 149, 162, 162, 166, 166, 172, 172, 176, 176, 183, 183, 184, 184, 268, 268, 273, 273, 276, 276, 277, 277, 286, 286, 292, 292, 295, 295, 320, 320]}, "dispersion_cm-1": {"(ζ, 0, 0)": {"ζ = 0": [0, 0, 0, 27, 32, 34, 37, 38, 47, 50, 50, 55, 56, 57, 58, 71, 74, 74, 77, 78, 83, 84, 85, 88, 96, 99, 101, 101, 105, 106, 106, 107, 108, 113, 119, 120, 124, 127, 127, 134, 144, 146, 147, 149, 156, 164, 165, 166, 167, 169, 172, 177, 178, 190, 197, 213, 269, 269, 270, 273, 276, 280, 281, 286, 287, 287, 290, 292, 292, 304, 304, 319], "ζ = 1/4*": [25, 27, 37, 40, 40, 42, 46, 46, 48, 52, 54, 55, 57, 61, 62, 68, 69, 69, 79, 80, 80, 90, 91, 92, 92, 93, 97, 98, 99, 99, 105, 105, 113, 114, 117, 117, 124, 124, 127, 127, 144, 146, 149, 151, 159, 163, 166, 167, 168, 168, 175, 176, 179, 187, 191, 200, 269, 270, 270, 273, 275, 276, 279, 279, 286, 286, 288, 290, 301, 302, 310, 321], "ζ = 1/2": [38, 38, 48, 48, 50, 50, 53, 53, 56, 56, 57, 57, 58, 58, 68, 68, 69, 69, 80, 80, 86, 86, 86, 86, 90, 90, 98, 98, 98, 98, 100, 100, 114, 114, 117, 117, 121, 121, 122, 122, 146, 146, 151, 151, 162, 162, 166, 166, 171, 171, 175, 175, 183, 183, 184, 184, 269, 269, 272, 272, 276, 276, 277, 277, 286, 286, 292, 292, 295, 295, 320, 320]}, "(0, ζ, 0)": {"ζ = 0": [0, 0, 0, 26, 32, 34, 37, 38, 47, 50, 50, 55, 56, 57, 58, 66, 71, 74, 74, 77, 78, 83, 85, 92, 96, 99, 101, 101, 105, 105, 106, 106, 107, 119, 120, 122, 124, 127, 127, 134, 144, 144, 146, 147, 156, 156, 164, 165, 166, 167, 172, 178, 188, 197, 213, 217, 269, 269, 269, 270, 280, 281, 286, 287, 287, 290, 292, 292, 292, 294, 304, 304], "ζ = 1/4*": [9, 11, 21, 24, 28, 31, 38, 43, 43, 49, 51, 53, 55, 59, 61, 63, 66, 69, 73, 73, 82, 84, 91, 94, 95, 98, 99, 102, 105, 105, 105, 107, 110, 119, 119, 120, 124, 126, 128, 133, 144, 145, 146, 147, 156, 156, 164, 165, 167, 167, 173, 177, 189, 196, 214, 216, 269, 269, 270, 270, 280, 281, 286, 286, 287, 289, 292, 292, 292, 294, 304, 304], "ζ = 1/2": [17, 17, 21, 21, 34, 34, 41, 41, 45, 45, 51, 51, 54, 54, 63, 63, 66, 66, 71, 71, 88, 88, 88, 88, 98, 98, 103, 103, 104, 104, 106, 106, 116, 116, 119, 119, 124, 124, 130, 130, 145, 145, 146, 146, 156, 156, 165, 165, 167, 167, 174, 174, 193, 193, 215, 215, 269, 269, 270, 270, 280, 280, 286, 286, 288, 288, 292, 292, 293, 293, 304, 304]}, "(0, 0, ζ)": {"ζ = 0": [0, 0, 0, 26, 34, 35, 37, 38, 47, 50, 50, 55, 57, 58, 64, 66, 71, 74, 74, 77, 80, 83, 85, 88, 96, 99, 101, 101, 105, 105, 106, 106, 107, 113, 119, 120, 124, 127, 127, 134, 144, 144, 146, 152, 156, 156, 164, 166, 167, 172, 177, 178, 189, 190, 197, 213, 269, 269, 270, 273, 278, 280, 281, 286, 287, 287, 290, 292, 292, 304, 304, 311], "ζ = 1/4*": [20, 26, 30, 33, 39, 40, 44, 44, 50, 52, 52, 59, 59, 61, 67, 68, 69, 71, 74, 74, 79, 85, 85, 86, 98, 98, 100, 101, 104, 106, 106, 107, 110, 113, 115, 115, 122, 126, 127, 129, 146, 146, 152, 153, 156, 160, 161, 163, 164, 174, 176, 178, 188, 189, 189, 202, 269, 271, 271, 274, 277, 279, 279, 279, 287, 287, 289, 289, 300, 305, 306, 310], "ζ = 1/2": [36, 36, 37, 37, 45, 45, 46, 46, 53, 53, 56, 56, 66, 66, 68, 68, 73, 73, 77, 77, 82, 82, 86, 86, 94, 94, 97, 97, 103, 103, 110, 110, 113, 113, 114, 114, 121, 121, 124, 124, 153, 153, 153, 153, 156, 156, 159, 159, 170, 170, 176, 176, 187, 187, 188, 188, 272, 272, 274, 274, 276, 276, 277, 277, 288, 288, 289, 289, 305, 305, 307, 307]}}, "density_of_states": {"bin_width_cm-1": 20, "percent_of_modes": [0, 5, 12, 10, 11, 11, 6, 8, 9, 5, 0, 0, 0, 10, 8, 4, 0]}, "mean_frequency_cm-1": 145, "mean_frequency_by_element_cm-1": {"Ba": 83, "Zn": 152, "Cl": 158}, "debye_temperature_of_the_mean_frequency_K": 278, "widest_gap_cm-1": 51, "branch_groups": [{"branches": 40, "range_cm-1": [0, 134], "kinetic_energy_percent": {"Cl": 54, "Ba": 27, "Zn": 18}}, {"branches": 16, "range_cm-1": [144, 217], "kinetic_energy_percent": {"Cl": 88}}, {"branches": 16, "range_cm-1": [268, 321], "kinetic_energy_percent": {"Cl": 76, "Zn": 24}}], "zero_point_energy_meV_per_atom": 26.9, "vibrational_free_energy_meV_per_atom": {"50 K": 26, "100 K": 20, "200 K": -5, "298 K": -41, "600 K": -193, "1000 K": -456}, "vibrational_entropy_J_per_K_mol_atoms": {"50 K": 6.7, "100 K": 16.3, "200 K": 30.2, "298 K": 39.4, "600 K": 56.4, "1000 K": 69.0}, "isochoric_heat_capacity_J_per_K_mol_atoms": {"50 K": 10.3, "100 K": 17.4, "200 K": 22.3, "298 K": 23.7, "600 K": 24.6, "1000 K": 24.8}, "isochoric_specific_heat_at_298_K_J_per_g_K": 0.412, "mean_on_site_force_constant_N_per_m": {"Ba": 71, "Zn": 126, "Cl": 68}, "rms_displacement_along_one_axis_at_298_K_Å": {"Ba": 0.131, "Zn": 0.139, "Cl": 0.165}, "rms_displacement_along_one_axis_at_0_K_Å": {"Ba": 0.044, "Zn": 0.052, "Cl": 0.066}, "rms_displacement_by_axis_at_298_K_Å": {"Ba": {"a": 0.137, "b": 0.118, "c": 0.136}, "Zn": {"a": 0.128, "b": 0.14, "c": 0.148}, "Cl": {"a": 0.172, "b": 0.154, "c": 0.17}}}, "structure": {"cell": {"a": 6.487, "b": 15.28, "c": 6.755}, "sites": [["Ba", "4c", 0, 0.1291, 0.25], ["Zn", "4c", 0, 0.3897, 0.25], ["Cl", "8d", 0.1425, 0.299, 0.0189], ["Cl", "8d", 0.2458, 0.037, 0.9071]], "relaxed_in": "r²SCAN+rVV10", "starting_structure": "a measured one from the Crystallography Open Database"}, "ground_state": {"method": "r²SCAN+rVV10", "program": "dft", "energy_above_hull_meV_per_atom": 0, "magnetic_order": "none"}, "notes_on_the_results": {"notes": ["The zone's boundary is listed only where a wave doubles the cell. The softest mode there has 48% of its kinetic energy on Ba, 34% on Cl and 18% on Zn, and moves the atoms mostly along c. Ba moves furthest."]}, "run_times": {"this_property": ["r²SCAN+rVV10 single point (24 atoms, 32 k-points): 33 s on 4 vCPUs (AMD EPYC).", "r²SCAN+rVV10 single point, 84 runs: from 13 s (24 atoms, 32 k-points) to 35 s (48 atoms, 16 k-points) on 16 vCPUs (AMD EPYC), summing to 36 min.", "r²SCAN DFPT permittivity and Born charges with their ground state (24 atoms, 18 k-points, further k-points of its own for the field's response): 21 s on 16 vCPUs (AMD EPYC).", "phonopy, phonon spectrum and thermal properties from given force constants (24 atoms): 4 s on 4 vCPUs (AMD EPYC).", "phonopy, phonon density of states from given force constants (24 atoms): 3 s on 4 vCPUs (Intel Xeon).", "phonopy, phonon dispersion from given force constants (24 atoms): 1 s on 4 vCPUs (AMD EPYC).", "Together these used 9.8 vCPU-hours."]}}